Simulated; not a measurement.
{"material": "amorphous Sn₇₁Ga₂₁In₈ oxide", "family": "amorphous oxide semiconductors", "design": {"base": "Sn", "second": "Ga", "second_percent": 21, "third": "In", "third_percent": 8, "fourth": null, "fourth_percent": 0}, "nominal_atomic_percent": {"Ga": 7.36, "In": 2.8, "O": 64.97, "Sn": 24.87}, "method": "One cell of this glass, which learned potentials quenched from the melt and DFT then relaxed. One cell's values scatter about the glass's. Springs kept the hot anions from pairing. So fast a quench leaves more disorder than a real glass has, and the composition may really crystallise or unmix. VASP then calculated the cells in r²SCAN+rVV10 at one k-point, without spin. A cell counts as relaxed if no force is over 0.15 eV/Å. A learned potential proposes how the ions follow a strain or a field, and directions in which it slides are pinned. That can leave one cell's modulus a fifth too high. The moduli are Voigt's averages, an upper bound. Neighbours are counted within 1.32 times the cation's usual distance to its three nearest anions, and their means are over the cations. The mean bond length averages each kind of bond's median. The formation energy is from the elements' crystals and molecules, whose runs had their own cutoff and k-meshes, with no correction. The electrons' responses are plain r²SCAN's. ε∞ is from our DFT code, by perturbation theory on a 3×3×3 mesh, with the cells as VASP had relaxed them. The ions' part of κ is VASP's, with Born charges from a finite field at one k-point. The spectrum is VASP's, of independent electrons on a 3×3×3 mesh, with the empty bands raised by HSE06's shift. Tauc's line is fitted where α is 30,000 to 200,000 per cm, and no gap is given where it ends well below the cells' lowest transitions. The index is at 633 nm, from our DFT code's ε∞, with that spectrum's dispersion.", "check_against_measurements": {"summary": "Against measurements on dense films and bulk glasses of oxides and oxynitrides, this method's mean error, and its root-mean-square error in a change, were: density 1% low and 5% (45 cases); Young's modulus 18% low and 21% (29 cases); index 1% high and 3% (34 cases); dielectric constant κ 3% low and 37% (76 cases); Tauc gap 13% low and 23% (31 cases, and 1 with no value). Over amorphous materials of all sorts, they were 1% high and 2% for 50 bond lengths, and 1% high and 13% for 53 coordination numbers. No formation energy or thermal conductivity was compared. Those cases had ε∞ from VASP's finite field at one k-point, so the index and κ with our DFT code's ε∞ haven't been compared with measurements.", "properties": {"density": {"bar": "met", "least_change_taken_as_resolved": "12%"}, "Young's modulus": {"bar": "missed, with an error in a change of 21% (23% among films), against a bar of 11% and 64% for predicting no change", "least_change_taken_as_resolved": "26%"}, "refractive index": {"bar": "missed, with an error in a change of 4.1% among films, against a bar of 3.5% and 19% for predicting no change", "least_change_taken_as_resolved": "7%"}, "dielectric constant κ": {"bar": "missed, with an error in a change of 37% (45% among films), against a bar of 15% and 90% for predicting no change", "least_change_taken_as_resolved": "57%"}, "mean bond length": {"bar": "missed, with an error in a change of 2.7% among films, against a bar of 2% and 22% for predicting no change", "least_change_taken_as_resolved": "4%"}, "mean coordination number": {"bar": "missed, with an error in a change of 13% (15% among films), against a bar of 10% and 69% for predicting no change", "least_change_taken_as_resolved": "17%"}}}, "atoms_in_the_cell": {"Ga": 7, "In": 3, "O": 65, "Sn": 25}, "density_g_per_cm3": 6.309, "youngs_modulus_gpa": 137.529, "mean_coordination": 5.571, "mean_bond_length_angstrom": 2.045, "formation_energy_ev_per_atom": -1.784, "static_dielectric_constant": 13.474, "refractive_index": 2.088, "bulk_modulus_gpa": 110.278, "shear_modulus_gpa": 53.217, "electronic_dielectric_constant": 4.154, "hse06_gap_between_levels_at_gamma_ev": 2.276, "failures": [], "structure_from_the_learned_potential": {"cubic_cell_side_angstrom": 10.863, "positions_angstrom": {"Ga": [[5.279, 9.136, 2.097], [7.374, 3.135, 0.039], [4.13, 8.73, 6.864], [5.156, 1.851, 5.647], [1.128, 7.613, 3.748], [8.067, 1.749, 7.733], [2.372, 3.536, 4.665]], "In": [[1.817, 5.424, 1.716], [4.126, 6.361, 3.789], [8.474, 8.811, 3.107]], "O": [[2.621, 7.183, 2.682], [3.846, 10.016, 2.822], [8.999, 3.086, 3.699], [5.549, 7.219, 10.288], [1.598, 7.807, 5.518], [9.213, 2.602, 6.516], [10.673, 1.061, 0.44], [5.548, 2.927, 10.776], [0.633, 3.133, 5.316], [2.271, 7.281, 10.568], [8.183, 5.322, 2.374], [10.645, 9.398, 9.98], [3.619, 6.58, 7.841], [5.999, 5.128, 8.22], [8.689, 5.382, 4.917], [8.274, 0.392, 4.658], [10.649, 5.87, 6.532], [10.259, 0.902, 3.001], [7.594, 8.473, 4.976], [9.77, 9.419, 1.601], [9.965, 7.472, 3.873], [10.674, 6.259, 1.321], [5.922, 4.494, 2.229], [4.916, 1.597, 2.188], [4.576, 7.401, 5.66], [2.945, 2.315, 0.428], [6.342, 2.598, 4.339], [3.045, 5.126, 5.574], [6.578, 1.056, 6.921], [9.257, 6.784, 9.841], [3.769, 4.372, 9.254], [3.779, 9.076, 8.77], [3.344, 1.881, 4.973], [0.969, 5.673, 3.859], [2.952, 9.953, 6.069], [1.329, 10.541, 8.336], [0.704, 0.356, 5.462], [5.745, 5.338, 4.752], [5.055, 3.368, 6.722], [4.903, 9.961, 0.398], [7.262, 5.074, 10.581], [7.811, 7.774, 1.305], [9.231, 3.443, 0.15], [5.479, 7.358, 2.456], [0.45, 2.36, 8.702], [2.017, 10.222, 0.365], [1.248, 7.935, 7.973], [1.294, 4.522, 10.563], [7.249, 2.777, 8.988], [7.772, 6.969, 7.258], [0.174, 3.834, 2.202], [3.122, 4.117, 3.033], [9.844, 8.995, 6.398], [1.176, 9.475, 3.434], [2.027, 0.968, 2.571], [6.856, 10.034, 2.477], [1.577, 4.481, 7.815], [5.533, 0.144, 4.773], [9.076, 0.389, 8.283], [3.848, 5.339, 0.851], [7.724, 1.929, 1.566], [9.486, 4.544, 8.67], [5.872, 9.282, 7.406], [7.558, 9.482, 9.816], [3.634, 1.831, 8.646]], "Sn": [[2.592, 0.036, 4.302], [7.834, 5.732, 8.729], [5.667, 9.143, 9.525], [9.143, 7.204, 5.848], [10.268, 5.121, 10.568], [5.224, 3.053, 8.735], [2.218, 3.078, 9.405], [10.016, 1.601, 4.878], [4.345, 3.455, 1.486], [10.668, 0.541, 9.349], [6.602, 6.189, 1.241], [1.762, 6.288, 6.849], [10.01, 5.345, 3.218], [10.677, 3.86, 7.132], [3.518, 0.473, 1.198], [0.881, 9.488, 6.586], [6.685, 1.028, 3.14], [0.553, 10.542, 1.83], [7.25, 4.321, 3.909], [1.844, 8.954, 9.606], [9.018, 8.558, 10.771], [4.915, 5.498, 6.563], [9.738, 2.399, 1.789], [3.799, 6.242, 9.896], [7.006, 10.156, 5.925]]}}, "structure_relaxed_by_dft": {"cubic_cell_side_angstrom": 10.84, "positions_angstrom": {"Ga": [[5.262, 9.113, 2.101], [7.349, 3.115, 0.047], [4.12, 8.703, 6.861], [5.135, 1.845, 5.638], [1.123, 7.596, 3.739], [8.041, 1.75, 7.707], [2.35, 3.552, 4.637]], "In": [[1.831, 5.434, 1.674], [4.096, 6.354, 3.784], [8.456, 8.778, 3.096]], "O": [[2.608, 7.183, 2.652], [3.832, 10.003, 2.827], [8.972, 3.07, 3.677], [5.562, 7.221, 10.251], [1.606, 7.791, 5.511], [9.175, 2.607, 6.49], [10.643, 1.051, 0.432], [5.521, 2.886, 10.744], [0.614, 3.131, 5.293], [2.27, 7.238, 10.539], [8.172, 5.355, 2.391], [10.623, 9.37, 9.954], [3.625, 6.582, 7.812], [5.973, 5.135, 8.212], [8.683, 5.344, 4.936], [8.255, 0.389, 4.668], [10.624, 5.864, 6.531], [10.216, 0.883, 2.994], [7.578, 8.45, 4.966], [9.764, 9.375, 1.6], [9.95, 7.448, 3.868], [10.652, 6.245, 1.321], [5.958, 4.434, 2.201], [4.899, 1.597, 2.198], [4.584, 7.398, 5.632], [2.924, 2.313, 0.422], [6.339, 2.589, 4.347], [3.047, 5.123, 5.56], [6.529, 1.051, 6.926], [9.229, 6.775, 9.822], [3.756, 4.359, 9.232], [3.767, 9.061, 8.768], [3.326, 1.892, 4.956], [0.987, 5.64, 3.873], [2.95, 9.936, 6.063], [1.338, 10.527, 8.326], [0.697, 0.363, 5.459], [5.742, 5.327, 4.725], [5.039, 3.376, 6.706], [4.898, 9.961, 0.399], [7.229, 5.057, 10.562], [7.776, 7.767, 1.29], [9.211, 3.441, 0.155], [5.461, 7.332, 2.46], [0.433, 2.355, 8.677], [2.013, 10.183, 0.381], [1.249, 7.914, 7.966], [1.29, 4.513, 10.531], [7.237, 2.783, 8.965], [7.739, 6.945, 7.237], [0.19, 3.812, 2.207], [3.129, 4.133, 3.011], [9.827, 8.972, 6.403], [1.17, 9.464, 3.445], [2.009, 0.981, 2.569], [6.845, 10.009, 2.477], [1.578, 4.459, 7.785], [5.514, 0.128, 4.764], [9.058, 0.375, 8.23], [3.899, 5.346, 0.844], [7.713, 1.895, 1.551], [9.455, 4.533, 8.644], [5.872, 9.251, 7.406], [7.545, 9.502, 9.804], [3.623, 1.815, 8.613]], "Sn": [[2.588, 0.045, 4.3], [7.807, 5.722, 8.717], [5.658, 9.148, 9.511], [9.12, 7.187, 5.839], [10.24, 5.112, 10.544], [5.208, 3.044, 8.709], [2.208, 3.064, 9.371], [9.986, 1.591, 4.868], [4.341, 3.447, 1.478], [10.639, 0.535, 9.317], [6.582, 6.17, 1.244], [1.762, 6.274, 6.839], [10.005, 5.322, 3.224], [10.644, 3.859, 7.107], [3.503, 0.481, 1.2], [0.887, 9.471, 6.578], [6.671, 1.025, 3.134], [0.548, 10.515, 1.836], [7.244, 4.308, 3.899], [1.84, 8.928, 9.599], [8.994, 8.549, 10.744], [4.919, 5.494, 6.535], [9.723, 2.388, 1.78], [3.823, 6.234, 9.86], [6.99, 10.13, 5.922]]}}, "run_times": ["melt and quench on the learned potential PET-MAD-S 1.6, 6 runs (97 to 100 atoms): 8,906 to 14,450 s each on 4 vCPUs (AMD EPYC).", "r²SCAN response to a field in our DFT code, 4 runs (97 to 100 atoms): 24 to 29 s each on one H100."]}